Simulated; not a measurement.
{"formula": "TmOI", "space_group": "P4/nmm", "property": "point defect", "of": {"defect": "Tm vacancy"}, "method": {"name": "HSE06 supercell at one k-point, with the atoms held where r²SCAN+rVV10 left them after a search in PBEsol, and corrected for its size", "program": "VASP 6.6.1, with our DFT code for the band gap and the permittivities, and pydefect 0.10.1 for the correction", "known_error": "This sort of defect wasn't checked systematically, but donors' levels deeper than 0.1 eV were 0.3 eV from measured ones on average, and anion vacancies' 0.5 eV; it binds localised holes less deeply than our study in r²SCAN, by up to 2 eV in the widest gaps."}, "notes": ["Charges from +1 to −3 were calculated, in a supercell of 48 atoms whose images lie 10.9 Å apart. There, at one mean-value k-point, away from Γ, VASP relaxed 19 defect structures with PBEsol, and then, with r²SCAN+rVV10, the best at each charge that the defect held. A relaxation stops, often at its first step in the second functional, once it is predicted to gain under 4 meV more in the first or 8 meV in the second, and that gain is counted. One that runs out of steps may have up to 50 meV left. The size correction (after Kumagai and Oba) uses a static permittivity of 5.8 to 15.6 by axis.", "At a charge of −1 or above, the vacancy's holes can bond the anions around it in many ways. So further starting structures brought those anions together, or moved one towards the empty site. The most promising new structures, if any, were also relaxed in r²SCAN+rVV10, and count where it finds them clearly lower. A still lower one isn't ruled out.", "The remaining notes are on the crystal's structure and ground state.", "Tm is calculated as trivalent, with its 4f electrons held in the core, so their moment and levels are left out. Its PAW file is pslibrary's, regenerated with an added f projector that was set by agreement with VASP.", "Tm's empty 4f level may really lie below the conduction band, and narrow the gap.", "The gap in r²SCAN+rVV10 is usually too narrow, unless a real 4f level lies inside it.", "With spin–orbit coupling a gap in r²SCAN+rVV10 is usually too narrow, so it needn't be nearer the real one than the gap without.", "The ground state's values with spin–orbit coupling are our DFT code's without it, plus the changes that VASP finds in r²SCAN, since our DFT code can't add it with our PAW files that hold 4f electrons in the core."], "caution": "Some of these results are doubtful; see the notes after them.", "values": {"host_band_gap_eV": 4.27, "stable_charges": null, "transition_levels": [{"charges": "0/-1", "above_valence_band_eV": null, "below_conduction_band_eV": null}, {"charges": "-1/-2", "above_valence_band_eV": null, "below_conduction_band_eV": null}, {"charges": "-2/-3", "above_valence_band_eV": 0.8, "below_conduction_band_eV": 3.48}]}, "structure": {"origin_choice": 2, "cell": {"a": 3.85, "c": 9.156}, "sites": [["Tm", "2c", 0.25, 0.25, 0.1155], ["O", "2a", 0.75, 0.25, 0], ["I", "2c", 0.25, 0.25, 0.6786]], "relaxed_in": "r²SCAN+rVV10", "starting_structure": "a measured one from the Crystallography Open Database"}, "ground_state": {"method": "r²SCAN+rVV10", "program": "our DFT code", "energy_above_hull_meV_per_atom": 0, "magnetic_order_without_4f_moments": "none"}, "notes_on_the_results": {"notes": ["VASP then ran HSE06 on two of the defect's structures and on the perfect cell, with the atoms held. Those are the states that were stable in r²SCAN or might become so, and the hybrid hasn't tested any other charge. The valence-band top is the perfect cell's highest level, moved by r²SCAN's step from its k-point to the true top, and the gap of 4.3 eV is HSE06's by our DFT code. These values leave out spin–orbit coupling, which narrows the ground state's gap by 0.22 eV. The 4f electrons of Tm are held in the core, so any band edge, level or trapping that they would bring is left out.", "As the Fermi level rises through the gap, the defect's charge seems to go from 0 to −1, then −2, then −3. (0/−1) isn't settled: at a charge of 0, a further hole may well be held like the one before it, but this method can't show by how much. (−1/−2) isn't settled: at a charge of −1, a further hole may well be held like the one before it, but this method can't show by how much. (−2/−3) lies 0.80 eV above the valence-band top and 3.48 eV below the conduction-band bottom. It isn't known whether the defect can turn positive.", "Counting from the valence-band top, the study from r²SCAN+rVV10's energies, in the same gap, has (0/−1) not settled; (−1/−2) not settled; (−2/−3) at 1.24 eV. That study's energy at a charge of −2 isn't plain r²SCAN's, whose self-interaction tends to spread a carrier. The trapped hole's energy is taken from its orbital, as calculated in the same structure without that carrier. Not all of that study's levels are settled.", "At a charge of −3, its 4 nearest O (at first 2.20 Å away) move about 0.2 Å outwards. At a charge of −2, with one unpaired electron and 72% of the atoms' spin on three I, its 4 nearest O (at first 2.20 Å away) move about 0.2 Å outwards.", "At a charge of −2 a carrier has a wide orbital, which in so small a cell gains up to 0.12 eV too much by exchange with itself, so it may be bound that much less. With self-interaction taken out, the study in r²SCAN traps a hole 1.24 eV from the valence-band top, at a charge of −2. Methods can differ by half an eV or more on such a carrier, even on one structure.", "HSE06 often makes so wide a gap too narrow, by a few tenths of an eV or, in the widest, by over 2 eV, so levels may lie further from one edge or both than is given, and one just inside the true gap may be missed.", "The remaining notes are on the crystal's structure and ground state.", "Learned potentials relaxed some other structures of this formula and put them higher, and DFT didn't calculate them, so one may still be lower.", "The ground state's band edges weren't searched for again with spin–orbit coupling, so its gap with that may be too wide."]}, "run_times": {"this_property": ["Our DFT code, r²SCAN single point, 2 runs (6 atoms): 8 s (294 k-points) and 10 s (72 k-points) on 4 vCPUs (Intel Xeon).", "Our DFT code, r²SCAN single point with band energies, 3 runs (6 atoms): from 6 s (72 k-points, bands at 13 k-points) to 8 s (72 k-points, bands at 65 k-points) on 4 vCPUs (Intel Xeon), summing to 20 s.", "Our DFT code, HSE06 single point with band energies (6 atoms, 36 k-points, bands at 1 k-point): 10 s on 16 vCPUs (AMD EPYC).", "Our DFT code, r²SCAN DFPT Γ-point phonons, permittivity and Born charges with their ground state (6 atoms, 72 k-points, 480-point k-mesh for the field's response in a reduced basis, 1,536-point k-mesh for the sum of the electric susceptibility): 11 min on 4 vCPUs (Intel Xeon).", "pydefect, finite-size charge corrections, 29 runs: 1 to 3 s each on 4 vCPUs, summing to 62 s.", "Its runs, timed or not, include those on the perfect crystal, and the semilocal search for the defect's structures."]}}